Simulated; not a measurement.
{"formula": "Na3Ni2PdO6", "space_group": "C2/m", "property": "band gap", "method": {"name": "HSE06, without phonons or spin–orbit coupling", "program": "dft", "known_error": "In our tests on 44 magnetic insulators of 3d metals, HSE06 missed the measured gap, mostly an edge of absorption, by 0.7 eV on average, and was usually too wide."}, "notes": ["Whether the gap is direct is judged in the zone of the magnetic cell, which is twice as large as the crystal's primitive cell and folds its bands.", "HSE06 can hold up moments and open a false gap in a compound that is really a metal, as many with one d electron or a mixed valence are.", "The remaining notes are on the crystal's structure and ground state.", "r²SCAN+U can choose the wrong magnetic order, or give one to a crystal that really has none."], "caution": "The crystal's structure or ground state is in some doubt; see the notes after the results.", "values": {"band_gap_eV": 0.29, "gap_type": "indirect", "least_direct_gap_eV": 0.44, "sizes_of_the_largest_moments_within_atomic_spheres_μB": {"Ni": 1.45}}, "structure": {"cell": {"a": 5.291, "b": 8.979, "c": 5.536, "beta": 109.23}, "sites": [["Na", "2a", 0, 0, 0], ["Na", "4g", 0, 0.3318, 0], ["Ni", "4h", 0, 0.1691, 0.5], ["Pd", "2d", 0, 0.5, 0.5], ["O", "4i", 0.2341, 0, 0.6919], ["O", "8j", 0.227, 0.3332, 0.7051]], "relaxed_in": "r²SCAN+U (U = 2.4 eV on Ni)", "starting_structure": "a calculated one from the Alexandria database"}, "ground_state": {"method": "r²SCAN+U", "program": "dft", "energy_above_hull_meV_per_atom": 0, "band_gap_eV": 0.0, "magnetic_order": "antiferromagnetic", "kind_of_order_is_decided_in_this_method": false}, "notes_on_the_results": {"notes": ["The remaining notes are on the crystal's structure and ground state.", "The magnetic order is undecided, since the lowest states are too close to rank with confidence.", "The ground state's Fermi level lies about 0.4 eV below a gap of about 1.4 eV, with 2 holes between them for every 24 atoms.", "The crystal comes out as a metal with its U, which suits insulators: a U favours moments, and an order of charges or orbitals that would open a gap can be missed."]}, "run_times": {"this_property": ["HSE06 single point with band energies, 3 runs (24 atoms, 60 k-points, spin-polarised): from 2.5 min to 3.0 min (both of those: bands at 16 k-points) on 16 vCPUs (Intel Xeon), summing to 8.2 min.", "PBEsol+U single point, 2 runs (24 atoms, 12 k-points, spin-polarised): 8 to 21 s each on 4 vCPUs (Intel Xeon).", "PBEsol+U search for the lowest filling of the orbitals (24 atoms, 12 k-points, spin-polarised, light settings): 68 s on 4 vCPUs (Intel Xeon).", "Together these used 2.3 vCPU-hours."]}}